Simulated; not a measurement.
{"film": "amorphous GeSe", "guest": "Al", "method": "Plane-wave PAW DFT in our DFT code, at Γ, in fixed periodic cells with one added atom of the guest. Many starts were proposed by a learned potential, and r²SCAN found every structure here, with a cutoff of 330 eV, coarse grids and a held total spin. Energies are single points at those structures, with a free spin and the program's search for lower electronic states, in r²SCAN, r²SCAN+rVV10 and PBEsol at 570 eV, and in HSE06 and DD-PBE0 at 510 eV. (The cutoffs are smooth, and the program's warnings quote their upper ends, 10% higher.) Another method may prefer another site, spin or path than r²SCAN's. DD-PBE0 is PBE0 with 1/ε∞ of exact exchange, here 0.11. A full shell with a wide gap was tested for a magnetic state only in r²SCAN. There is no spin–orbit coupling, and no thermal or zero-point term. A cell's highest filled and lowest empty Kohn–Sham levels are given where they lie at the guest, shifted for its images, which can put them outside the gap.", "cells": "The film is modelled by 6 periodic cells, with no surface, which were chosen from 10 for a low energy and a wide gap. First a learned NEP potential quenched them from the melt at a median rate of about 0.5 K/ps under 0.3 GPa, and the learned PET-MAD-S 1.6 annealed those. r²SCAN, in an earlier build of our DFT code, then aged each by keeping whichever of over 100 local disturbances lowered it, and r²SCAN+rVV10 relaxed it to zero stress. This record uses 2 of them.", "check_against_measurements": "We found no measured energy of solution or charge level to check these against. In As₂Se₃, cells with Cu, Ag or Au are stablest at −1 at mid-gap, while tracers of all three drift as about +1 in the real glass. In HSE06, +1 lies under 0.1 eV higher (4% of the gap or less). The guest's Bader charge is nearly the same at both, so the glass holds the two further electrons. Ten ions' bonds in silica, two silicate glasses and As₂Se₃ were a mean of 3.7% from those in X-ray absorption, and mostly too long, which missed our mark of 3%. The measured ions have compensating charges nearby, which these lack, and six are in a glass of another composition.", "known_errors": "Cells scatter by a median 0.14 eV, and in 10 trials another seed's first search moved the stablest energy by a mean of 0.15 eV (each about 6% of a typical one), and at worst by 0.65 eV. In cells four times as large, 9 energies at charge +1 moved by a mean of 0.02 eV (about 1%), 16 at +2 by 0.10 eV (2%), and 10 at higher charges by 0.25 eV (5%), and at worst by 0.53 eV. About a tenth of charged sites have a potential that is centred away from the guest, and can be further off. VASP's r²SCAN, at the same structures, differed from 21 energies of solution by a mean of 0.04 eV (1.5%). A search twice as hard found a site over 0.1 eV lower for 16 of 81 charges, and ended that much higher for 3. Real films have rarer and deeper sites, and other defects, than a few small cells do, and their density may differ.", "film_alone": {"atoms_in_a_cell": {"Ge": 52, "Se": 52}, "density_g_per_cm3": 4.72, "r²SCAN_permittivity_at_Γ_as_a_median_of_three_cells": {"static": 15.19, "optical": 8.98}, "gap_at_Γ_eV": {"r²SCAN": 0.98, "r²SCAN+rVV10": 0.97, "PBEsol": 0.78, "HSE06": 1.33, "DD-PBE0": 1.3}}, "definitions": "An energy of solution is that of moving one atom from its own crystal (fcc Al, relaxed in each semilocal method on a dense mesh), or from the vacuum, to the lowest site found in a cell. Any electrons go to or from the middle of that method's gap. A real contact sets another Fermi level, and each eV higher adds the charge × 1 eV, so a negative energy needn't mean that the metal dissolves. A charge is the whole cell's, and needn't be the guest's oxidation state. Its images are corrected by Kumagai and Oba's scheme. Charges from 0 to +3 were tried. A learned potential relaxed over 100 starts in a cell, in its voids and its bonds, and at each charge r²SCAN relaxed the lowest few and some others. The guest replaces no atom, so a slow reaction with the film could end lower. A charge has values only if r²SCAN leaves no loose electron, hole or spin in the film in at least half of the cells, though the film's own bonds may take up or give a pair of electrons. A level under 0 or over the gap lies in a band. Two of the film's atoms count as bonded up to 0.33 Å over their covalent radii's sum, unless both are Si, Ge, B or P and they share two or more N, O or C neighbours. A bond is listed as broken or made only if their distance also changes by over 0.5 Å, and a metal's contacts with metals, Si or Ge aren't listed.", "stablest_charge_at_mid-gap": {"r²SCAN": "+1", "r²SCAN+rVV10": "+1", "PBEsol": "+1", "HSE06": "+1", "DD-PBE0": "+1"}, "its_mean_energy_of_solution_eV": {"from_its_crystal": {"r²SCAN": -1.07, "r²SCAN+rVV10": -1.14, "PBEsol": -0.92}, "from_the_free_atom": {"r²SCAN": -4.66, "r²SCAN+rVV10": -4.88, "PBEsol": -4.73, "HSE06": -4.45, "DD-PBE0": -4.29}}, "references'_moments_μB": {"the_free_atom": 1.0}, "mean_charge_levels_over_the_valence_edge_eV": {"r²SCAN": {"+3/+1": 0.0}, "r²SCAN+rVV10": {"+3/+1": 0.0}, "PBEsol": {"+3/+1": 0.02}, "HSE06": {"+3/+1": 0.2}, "DD-PBE0": {"+3/+1": 0.25}}, "methods_agree_on": {"the_stablest_charge": true, "the_sign_from_its_crystal": true, "the_sign_from_the_free_atom": true}, "by_charge": {"+1": {"mean_from_its_crystal_eV": {"r²SCAN": -1.07, "r²SCAN+rVV10": -1.14, "PBEsol": -0.92}, "mean_from_the_free_atom_eV": {"r²SCAN": -4.66, "r²SCAN+rVV10": -4.88, "PBEsol": -4.73, "HSE06": -4.45, "DD-PBE0": -4.29}, "r²SCAN_lowest_sites": {"cell 1": {"from_its_crystal_eV": -1.26, "charge_correction_in_that_eV": 0.06, "film's_bonds_changed": {"broken": {"Ge–Se": 4}, "made": {"Ge–Ge": 2, "Ge–Se": 1}}, "neighbours_Å": "Se 2.36, Se 2.42, Se 2.45, Ge 2.46", "guest's_Bader_charge_e": 2.14, "cell's_moment_μB": 0, "atoms_within_3.6_Å_of_the_guest_xyz": "Se -0.16 0.42 -2.32; Se 0.41 1.91 1.43; Se 1.83 -1.55 0.51; Ge -1.28 -1.50 1.48"}, "cell 2": {"from_its_crystal_eV": -0.88, "charge_correction_in_that_eV": 0.1, "film's_bonds_changed": {"broken": {"Ge–Se": 1}}, "neighbours_Å": "Se 2.32, Se 2.39, Se 2.40, Se 2.46", "guest's_Bader_charge_e": 2.23, "cell's_moment_μB": 0, "atoms_within_3.6_Å_of_the_guest_xyz": "Se -0.87 -0.26 -2.14; Se 1.10 2.12 0.05; Se 1.51 -1.65 0.88; Se -1.67 0.28 1.79; Ge -1.95 1.85 -2.15"}}}, "+2": {"mean_from_its_crystal_eV": {"r²SCAN": -0.5, "r²SCAN+rVV10": -0.58, "PBEsol": -0.36}, "mean_from_the_free_atom_eV": {"r²SCAN": -4.09, "r²SCAN+rVV10": -4.32, "PBEsol": -4.17, "HSE06": -3.81, "DD-PBE0": -3.72}, "r²SCAN_lowest_sites": {"cell 1": {"from_its_crystal_eV": -0.56, "charge_correction_in_that_eV": 0.27, "film's_bonds_changed": {"broken": {"Ge–Se": 4}, "made": {"Ge–Ge": 2, "Ge–Se": 1}}, "neighbours_Å": "Se 2.35, Se 2.43, Se 2.44, Ge 2.46", "guest's_Bader_charge_e": 2.15, "cell's_moment_μB": 1.0, "atoms_within_3.6_Å_of_the_guest_xyz": "Se -0.10 0.44 -2.31; Se 0.33 1.91 1.46; Se 1.80 -1.56 0.52; Ge -1.31 -1.48 1.47"}, "cell 2": {"from_its_crystal_eV": -0.44, "charge_correction_in_that_eV": 0.33, "film's_bonds_changed": {"broken": {"Ge–Se": 6, "Ge–Ge": 1}, "made": {"Ge–Se": 7}}, "neighbours_Å": "Se 2.33, Se 2.40, Se 2.40, Se 2.42", "guest's_Bader_charge_e": 2.24, "cell's_moment_μB": 1.0, "guest's_Hirshfeld_moment_μB": 0.01, "atoms_within_3.6_Å_of_the_guest_xyz": "Se 0.32 1.21 1.97; Se 0.73 -2.28 -0.10; Se 1.52 1.07 -1.53; Se -2.21 0.09 -0.98; Ge 3.11 -0.14 0.91; Ge 0.99 -0.61 -3.13"}}}, "+3": {"mean_from_its_crystal_eV": {"r²SCAN": -0.09, "r²SCAN+rVV10": -0.18, "PBEsol": -0.19}, "mean_from_the_free_atom_eV": {"r²SCAN": -3.68, "r²SCAN+rVV10": -3.91, "PBEsol": -4.0, "HSE06": -3.53, "DD-PBE0": -3.5}, "r²SCAN_lowest_sites": {"cell 1": {"from_its_crystal_eV": 0.01, "charge_correction_in_that_eV": 0.75, "film's_bonds_changed": "none", "neighbours_Å": "Se 2.41, Se 2.43, Se 2.45, Ge 2.49", "guest's_Bader_charge_e": 2.15, "cell's_moment_μB": 0, "atoms_within_3.6_Å_of_the_guest_xyz": "Se -2.37 0.43 -0.08; Se 1.27 0.93 -1.85; Se 0.45 0.17 2.40; Ge 0.49 -2.44 -0.06"}, "cell 2": {"from_its_crystal_eV": -0.19, "charge_correction_in_that_eV": 0.75, "film's_bonds_changed": {"broken": {"Ge–Se": 5}, "made": {"Ge–Se": 4}}, "neighbours_Å": "Se 2.31, Se 2.38, Se 2.40, Ge 2.63", "guest's_Bader_charge_e": 2.16, "cell's_moment_μB": 0, "atoms_within_3.6_Å_of_the_guest_xyz": "Se 1.04 1.78 1.04; Se 1.43 -1.57 -1.07; Se -1.59 0.70 -1.65; Ge -1.79 -1.12 1.57; Ge 0.18 0.64 3.01; Ge -2.41 -1.54 -1.97"}}}}, "charges_with_no_value": {"0": "In r²SCAN an electron lies in the film, away from the guest, in most or all of the cells."}, "doubts": ["Some of these results are doubtful; see the notes after them."], "notes_on_the_results": {"doubts": ["At charge +2 in cell 1, in r²SCAN, r²SCAN+rVV10, PBEsol, HSE06 and DD-PBE0, a hole lies in the film, or in a new bond between its anions.", "At charge +2 in cell 1, the program questions the state or energy in DD-PBE0 (gap_may_close)."]}, "run_times": ["the guest's starting places, by geometry alone, 2 runs: 17 to 28 s each on 4 vCPUs (Intel Xeon).", "relaxations with a learned potential, and not DFT, 16 runs (105 atoms): 4 to 19 s each on one shared H100.", "relaxations at each charge, in r²SCAN at the searches' cutoff, in our DFT code, 2 runs (105 atoms): 71 to 100 s each on one H100.", "single points in r²SCAN, then r²SCAN+rVV10, then PBEsol, with the search for lower states, in our DFT code, 8 runs (104 to 105 atoms): 242 to 786 s each on 8 vCPUs (AMD EPYC, AMD EPYC 9755).", "single points in HSE06, then DD-PBE0, with the search for lower states, in our DFT code, 2 runs (104 atoms): 42 to 49 s each on one H200.", "single points in HSE06, then DD-PBE0, with the search for lower states, in our DFT code, 6 runs (105 atoms): 36 to 60 s each on one H100.", "relaxations of the film with the guest taken out, in r²SCAN at the searches' cutoff, in our DFT code, 2 runs (104 atoms): 542 to 716 s each on 4 vCPUs (AMD EPYC 9755).", "single points in r²SCAN, with the search for lower states, in our DFT code, 2 runs (104 atoms): 295 to 398 s each on 8 vCPUs (AMD EPYC 9755).", "relaxations at each charge, in r²SCAN at the searches' cutoff, in our DFT code (105 atoms): 390 s on 4 vCPUs (AMD EPYC 9755).", "the free atom in r²SCAN, in our DFT code (1 atoms): 227 s on 8 vCPUs (AMD EPYC).", "the free atom in r²SCAN+rVV10, in our DFT code (1 atoms): 298 s on 8 vCPUs (AMD EPYC).", "the free atom in PBEsol, in our DFT code (1 atoms): 52 s on 8 vCPUs (AMD EPYC).", "the free atom in HSE06, in our DFT code (1 atoms): 107 s on 8 vCPUs (AMD EPYC).", "the free atom in DD-PBE0, in our DFT code (1 atoms): 127 s on 8 vCPUs (AMD EPYC).", "the guest's own crystal, relaxed in r²SCAN, in our DFT code (1 atoms): 9 s on 8 vCPUs (AMD EPYC).", "the guest's own crystal, relaxed in r²SCAN+rVV10, in our DFT code (1 atoms): 8 s on 8 vCPUs (AMD EPYC).", "the guest's own crystal, relaxed in PBEsol, in our DFT code (1 atoms): 6 s on 8 vCPUs (AMD EPYC)."]}